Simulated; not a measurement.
{"formula": "ZrO2", "space_group": "P4/n", "property": "effective masses", "method": {"name": "r²SCAN without spin–orbit coupling or phonons, as the bare bands' conductivity masses, averaged over each edge's carriers at 300 K", "program": "The DFT code and BoltzTraP2 26.3.1", "known_error": "In our tests against HSE06 with spin–orbit coupling, r²SCAN's mean masses were 8% off for the electrons of 12 semiconductors and 13% off for the holes of nine, which were mostly too light."}, "notes": ["A carrier's mass is the harmonic mean over directions.", "The distance to the next band is the least at one k-point, among the states within 0.1 eV of the edge.", "Coordinates of k are in the reciprocal axes of the conventional cell.", "The remaining notes are on the crystal's structure and ground state.", "The gap in r²SCAN is typically 20 to 30% too narrow, by our tests."], "values": {"electron_mass_mₑ": 1.4, "electron_masses_by_direction_mₑ": {"in the ab plane": 1.8, "along c": 0.93}, "electron_density_of_states_mass_mₑ": 1.7, "effective_density_of_conduction_states_at_300_K_per_cm3": 5.3e+19, "conduction_bottom_at": "Z", "distance_to_the_next_conduction_band_eV": 0.02, "hole_mass_mₑ": 2.4, "hole_masses_by_direction_mₑ": {"in the ab plane": 1.8, "along c": 5.8}, "hole_density_of_states_mass_mₑ": 5.5, "effective_density_of_valence_states_at_300_K_per_cm3": 3.3e+20, "valence_top_at": "near k = (0.25, 0.42, 0)", "distance_to_the_next_valence_band_eV": 0.0}, "structure": {"origin_choice": 2, "cell": {"a": 8.081, "c": 5.03}, "sites": [["Zr", "2c", 0.25, 0.25, 0.1819], ["Zr", "8g", 0.0751, 0.6177, 0.2458], ["O", "2a", 0.25, 0.75, 0], ["O", "2b", 0.25, 0.75, 0.5], ["O", "8g", 0.0432, 0.1607, 0.9248], ["O", "8g", 0.0462, 0.36, 0.3885]], "relaxed_in": "r²SCAN", "starting_structure": "a calculated one from the Materials Project"}, "ground_state": {"method": "r²SCAN", "program": "dft", "energy_above_hull_meV_per_atom": 48, "magnetic_order": "none"}, "notes_on_the_results": {"notes": ["The remaining notes are on the crystal's structure and ground state.", "The crystal lies 48 meV per atom above another structure of this formula, a measured one (COD 2300296) in space group P2_1/c."]}, "run_times": {"this_property": ["r²SCAN single point with band energies, 6 runs (30 atoms, 24 k-points): from 6 s (bands at 30 k-points) to 35 s (bands at 320 k-points) on 16 vCPUs (AMD EPYC), summing to 2.3 min.", "r²SCAN single point with band energies (30 atoms, 24 k-points, bands at 1 k-point): 12 s on 4 vCPUs (AMD EPYC).", "BoltzTraP2, band interpolation and Boltzmann transport (30 atoms, 13 bands, 572 irreducible k-points): 20 s on 4 vCPUs (AMD EPYC).", "Together these used 39 vCPU-minutes."]}}